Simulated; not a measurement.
{"formula": "K2NpMoO6", "space_group": "I4/mmm", "property": "orbital make-up of the electronic states", "method": {"name": "r²SCAN+U (U = 1 eV on Np and 2.7 eV on Mo), with Löwdin's projections of the states", "program": "dft", "known_error": "We haven't tested it with a U on an f shell, and without a U another choice of orbitals often changes a share by 10 to 60% of itself, and typically moves a centre by 0.1 eV, or by 0.3 for an early metal's d and 0.7 for a metal's p."}, "notes": ["The DFT code projects the states on free atoms' orbitals, made orthogonal by Löwdin's method, and our own script averages over energy, so counts and shares are approximate.", "A shell's centre is the mean energy of the middle 80% of its filled states, over all its element's atoms, and its marks are the means around their 10% and 90% points. Its count includes its share of the bonds, so a formally empty shell has one too.", "What a shell has below the lowest energy that is counted, as in the 2s bands of N, O and F, is left out, so its count can be short.", "Energies are from the valence-band top, and states are counted down to −12 eV, or −17 for K 3p. A shell may have gaps between its marks, so its centre is a mean and needn't be a level. Weight in a distant band can pull a mark far out, and the centre too.", "The U lowers the filled states of the shell that it acts on and raises the empty ones, so these figures depend on its size.", "In reality the 5f states of Np are much changed by spin–orbit coupling and by correlation, which are left out, so their figures are only a rough guide.", "The shares of the highest filled and the lowest empty state are means over any states that are degenerate with them. Those within 0.3 eV can differ, since a flatter band nearby can outweigh that state.", "The rest of the states lies in shells that aren't named, such as most elements' outer s, or in no orbital, as between the atoms. Most metals' empty p shells aren't projected on, so their neighbours' counts and shares take in part of that weight.", "The d shell of Np is wide enough to take in part of the neighbours' states, so its weight in the filled states can be too high.", "The remaining notes are on the crystal's structure and ground state.", "The ground state's moments on neptunium are the spins alone, without the orbital moments that spin–orbit coupling brings. The real moments on neptunium, and their order, may be quite different, or they may vanish.", "The gap in r²SCAN+U may be too narrow, but a U on Mo or W can also open a gap in a crystal that is really a metal.", "r²SCAN+U can choose the wrong magnetic order, or give one to a crystal that really has none.", "With a U, an order of the d orbitals can distort a crystal far more than it really does."], "caution": "The crystal's structure or ground state is in some doubt; see the notes after the results.", "values": {"filled_shells": {"K 3p": {"electrons_per_atom": 6.0, "centre_eV": -12.63, "lower_mark_eV": -12.7, "upper_mark_eV": -12.6}, "Np 6d": {"electrons_per_atom": 1.7, "centre_eV": -4.26, "lower_mark_eV": -5.8, "upper_mark_eV": -2.8}, "Np 5f": {"electrons_per_atom": 3.6, "centre_eV": -2.63, "lower_mark_eV": -4.3, "upper_mark_eV": -1.2}, "Mo 4d": {"electrons_per_atom": 3.6, "centre_eV": -3.76, "lower_mark_eV": -5.7, "upper_mark_eV": -0.1}, "O 2p": {"electrons_per_atom": 4.7, "centre_eV": -3.35, "lower_mark_eV": -5.3, "upper_mark_eV": -1.7}}, "shares_within_0.3_eV_of_the_valence_band_top_percent": {"Mo 4d": 46, "O 2p": 38, "Np 5f": 10, "Np 6d": 4, "the rest": 3}, "shares_within_0.3_eV_of_the_conduction_band_bottom_percent": {"Np 5f": 56, "Mo 4d": 30, "O 2p": 8, "Np 6d": 3, "the rest": 2}, "shares_of_the_highest_filled_state_percent": {"Mo 4d": 46, "O 2p": 45, "Np 6d": 3, "Np 5f": 1, "the rest": 5}, "shares_of_the_lowest_empty_state_percent": {"Np 5f": 62, "Mo 4d": 31, "O 2p": 4, "the rest": 3}}, "structure": {"cell": {"a": 5.806, "c": 8.22}, "sites": [["K", "4d", 0, 0.5, 0.25], ["Np", "2a", 0, 0, 0], ["Mo", "2b", 0, 0, 0.5], ["O", "4e", 0, 0, 0.2452], ["O", "8h", 0.2567, 0.2567, 0]], "relaxed_in": "r²SCAN+U (U = 1 eV on Np and 2.7 eV on Mo)", "starting_structure": "a calculated one from the Alexandria database"}, "ground_state": {"method": "r²SCAN+U", "program": "dft", "energy_above_hull_meV_per_atom": 168, "magnetic_order": "antiferromagnetic"}, "notes_on_the_results": {"notes": ["The highest energy at which K 3p holds most of the states is −12.51 eV, and the next band begins 6.05 eV above that.", "The remaining notes are on the crystal's structure and ground state.", "The crystal's structure is within 0.1 Å of space group Fm-3m.", "The crystal's relaxation began in space group Fm-3m with 10 atoms in the primitive cell, and didn't keep that symmetry.", "The electrons with a U may settle in several states, and this is the lowest that a search found in this cell."]}, "run_times": {"this_property": ["r²SCAN+U single point with density of states (20 atoms, 100 k-points, 700-point k-mesh for the density of states, spin-polarised): 84 s on 16 vCPUs (Intel Xeon)."]}}